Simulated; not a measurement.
{"subject": "A step of wet etching: the Si–N bond of Si(NHSiH₃)(OSiH₃)(OH)–NHSiH₃, attacked in water by HF with H₃O⁺, with 3 further water molecules", "context": "The cluster is a free molecule that stands for one site of silicon oxynitride, with no lattice to hold it. The etchant is met in acidified HF. Clusters and etchants are crossed systematically, so this needn't be a workable etch, and one step's rate isn't a film's etch rate.", "cluster_smiles": "O[Si:1](N[SiH3])(O[SiH3])[NH:2][SiH3]", "etchant_smiles": "[FH:3].[OH3+]", "numbered_atoms": "1 is the centre, 2 leaves it, and 3 or an atom like it attacks. Protons on N, O, S and halogens are free to move, so the names are of the starting forms.", "total_charge": 1, "method": {"search": "A learned potential (OrbMol-v2), with a correction for the solvent that we fitted to DFT, searched at random for the complexes, intermediates and saddles, with protons passing directly or by way of the other molecules. It kept only paths on which the named etchant breaks the named bond, though a water may bind the centre too, and which leave the cluster's other bonds whole. So an attack by another of the molecules, on another bond or on a capping group may be faster. Most of that search ran on a quicker network that we taught to copy the potential, which then refined the lowest. All structures are closed shells, so no path by way of radicals, or of the solid's own electrons and holes, was searched.", "structures_and_vibrations": "B3LYP-D4 in PySCF, in a C-PCM continuum of water with SMD's radii (but at least 2 Å for metals), then converged the lowest candidates, followed each saddle downhill to both its ends by relaxations in short steps, and gave the vibrations, by differences of its forces. Its basis is def2-SVP on H to F, and def2-TZVP on heavier atoms without the main groups' f functions, with diffuse functions on N, chalcogens and halogens. Every structure, vibration and energy here is from DFT or beyond. ", "energies": "Final energies are single points by PySCF, in the def2-TZVPD basis with density fitting, in SMD's continuum of water at 25 °C, with SMD18's radii for Br and I and at least 2 Å for each metal. Elements past Kr have def2's scalar-relativistic core potentials, and there is no other relativity, no spin–orbit coupling and no counterpoise correction. The second continuum is C-PCM, with 1.2 times the van der Waals radii (1.32 Å for H, and at least 2.4 Å for metals) and no surface tensions. The values in a vacuum are on the same structures. There most ions with two or more negative charges don't bind their last electrons, which only the basis holds in. CCSD(T) is a composite estimate of its basis limit in a vacuum, with ωB97M-V's solvation energy added: Hartree–Fock in quadruple zeta, MP2's correlation extrapolated from triple and quadruple zeta (both by PySCF), and Psi4's DLPNO-CCSD(T) less its local MP2 in triple zeta, with its normal cut-offs, but for a tight one on pairs and looser ones on triples. The bases are jun-cc-pV(n+d)Z for H, B to F and Al to Cl, cc-pwCVnZ for the d block, and aug-cc-pwCVnZ less its highest diffuse shell for the heavier p block, with core potentials from Cu on. The d block's outer cores and the heavier p block's d shells are correlated, and other cores are frozen. On 14 small reactions of ours, the local approximation was 0.014 eV (0.6% of their mean size) from canonical CCSD(T) on average, and at most 0.04 eV (3%), and bound every complex a little too weakly.", "charges_and_bond_orders": "Charges, Wiberg's bond orders (both in intrinsic atomic orbitals) and frontier levels are ωB97M-V's in SMD. Atoms are numbered by their lines in that point's own structure, and angles are in degrees.", "free_energies": "A free energy adds to each method's energy the zero-point and thermal terms of a rigid rotor and harmonic oscillator, with Grimme's free-rotor entropy for soft modes, at 1 mol/L. Each state is the lowest arrangement that was found for it, with no symmetry number or entropy of conformers, so values are for one bond. Changes of conformer and of hydrogen bonds, the moves of protons away from an intermediate's centre or within the reactants' and products' complexes, and a metal's uptake of water are all taken to be fast.", "barriers_and_rates": "The barrier is the largest rise in free energy along the path, from the separate reactants, their complex, or any intermediate that is reached before that rise's top. B3LYP-D4, with estimated thermal terms, judges which minima off the path are so reached. But where such a minimum seemed deep enough to raise the barrier, and its way in lay within about 30 kJ/mol of that top, ωB97M-V at 25 °C settles it for all methods. Every method's barrier is along the path that is lowest by ωB97M-V, which needn't be its own lowest. Rates are Eyring's, with no tunnelling or recrossing. The continuum is that of pure water at 25 °C at every temperature, which is a rough stand-in for a hot or concentrated bath, and its own entropy is counted in the energy. Bringing molecules together costs a gas's entropy here, so a barrier from the separate reactants probably grows too fast with temperature, by roughly 15 kJ/mol in 100 K, and these rates give no reliable activation energy."}, "known_errors": "These calculations missed their check against measurements, in every method. On 31 measured rates of molecules in water, ωB97M-V's barriers are 13 kJ/mol (17%) off on average, which is over a hundredfold in rate. It orders 49 of 53 clearly different pairs of molecules' rates rightly, but its differences are about as far off as the measured ones are large. Against 19 etch rates of Si, Ge and their compounds, each taken as one site's barrier, it's 27 kJ/mol (30%) off, and orders only 16 of 21 clear pairs rightly, so it doesn't predict selectivities. Its 22 activation energies are 30 kJ/mol (51%) too low on average. No molecule tested an oxidation, fluoride's attack on Si, or any bond of Si or Ge but Si–O, and nothing tested HfO₂, ZrO₂, a low-k film or any III–V compound but AlN. For Si–N bonds, ωB97M-V's barriers are 38 kJ/mol (40%) too low on average against six etch rates of silicon nitride, and they wrongly make it faster than silica in dilute HF. In our own tests, three new searches in place of the one, with an earlier and less thorough way of following them up, moved 102 barriers by 4 kJ/mol (6%) on average, 13 of them by over 10, and by at most 26. Converging and vibrating the structures again in a triple-zeta basis on every atom moved 21 smaller cases' barriers by 1.2 kJ/mol (1.4%) on average, and by at most 4. The forces leave out the grid's response. Adding it, on a finer grid, moved 34 structures' free energies by 0.3 kJ/mol on average (0.4% of a typical barrier), and by at most 3.", "separate_reactants": {"about": "The zero of every level is the cluster alone at 1 mol/L, and the etchant together with its waters at 1 mol/L, each in the continuum. That leaves out the coming together of HF and H₃O⁺ from a dilute bath, whose free energy is +21 kJ/mol by ωB97M-V at 1 mol/L, from three waters round each.", "cluster": {"centre": "Si2", "centre's_charge": 1.85, "centre's_neighbours": [{"atoms": "Si2–N5", "group": "NH(Si), which leaves", "length_ang": 1.708, "bond_order": 0.77, "charge": -1.2, "hydrogen_bonds_accepted": 0}, {"atoms": "Si2–O1", "group": "OH", "length_ang": 1.646, "bond_order": 0.75, "charge": -0.9, "hydrogen_bonds_accepted": 0, "angle_from_the_leaving_atom": 115}, {"atoms": "Si2–N3", "group": "NH(Si)", "length_ang": 1.704, "bond_order": 0.78, "charge": -1.2, "hydrogen_bonds_accepted": 0, "angle_from_the_leaving_atom": 110}, {"atoms": "Si2–O7", "group": "O(Si)", "length_ang": 1.642, "bond_order": 0.69, "charge": -1.02, "hydrogen_bonds_accepted": 0, "angle_from_the_leaving_atom": 104}], "highest_filled_eV": -9.837, "lowest_empty_eV": 0.784}, "etchant_with_its_waters": {"molecules": "HF + H₃O⁺ + 3 H₂O", "highest_filled_eV": -12.274, "imaginary_modes_counted_as_real_per_cm": ["30i"]}}, "mechanism": "associative: the centre takes a new group, and the bond breaks afterwards", "lowest_path_found": [{"point": "the reactants' complex", "molecules": "Si₄H₁₃N₂O₂⁺ + F⁻ + H₃O⁺ + 3 H₂O", "free_energy_at_25_C_kJ_per_mol": {"ωB97M-V": 16.4, "PBE0-D3(BJ)": 11.9, "r²SCAN-D4": 14.0, "LC-ωPBE-D3(BJ)": 15.4, "ωB97M-V in C-PCM": 15.9}, "energy_without_thermal_terms_by_ωB97M-V_kJ_per_mol": -54.8, "centre": "Si2", "centre's_charge": 1.87, "centre's_neighbours": [{"atoms": "Si2–N7", "group": "NH₂(Si), which leaves", "length_ang": 1.834, "bond_order": 0.54, "charge": -0.97, "hydrogen_bonds_accepted": 0}, {"atoms": "Si2–O1", "group": "OH", "length_ang": 1.609, "bond_order": 0.84, "charge": -0.92, "hydrogen_bonds_accepted": 0, "angle_from_the_leaving_atom": 106}, {"atoms": "Si2–N3", "group": "NH(Si)", "length_ang": 1.689, "bond_order": 0.82, "charge": -1.2, "hydrogen_bonds_accepted": 0, "angle_from_the_leaving_atom": 109}, {"atoms": "Si2–O5", "group": "O(Si)", "length_ang": 1.609, "bond_order": 0.77, "charge": -1.0, "hydrogen_bonds_accepted": 0, "angle_from_the_leaving_atom": 103}]}, {"point": "saddle 1", "what": "Between the two ends of its descents, Si2–F9 forms and H32 moves from F9 to O12.", "unstable_mode_per_cm": "74i", "that_mode_mostly_changes": ["Si2–F9", "O12–H32", "F9–H32"], "free_energy_at_25_C_kJ_per_mol": {"ωB97M-V": 26.6, "PBE0-D3(BJ)": 34.0, "r²SCAN-D4": 29.4, "LC-ωPBE-D3(BJ)": 32.6, "ωB97M-V in C-PCM": 21.1}, "energy_without_thermal_terms_by_ωB97M-V_kJ_per_mol": -46.7, "centre": "Si2", "centre's_charge": 1.85, "centre's_neighbours": [{"atoms": "Si2–N7", "group": "NH₂(Si), which leaves", "length_ang": 1.865, "bond_order": 0.53, "charge": -0.94, "hydrogen_bonds_accepted": 0}, {"atoms": "Si2–O1", "group": "OH", "length_ang": 1.618, "bond_order": 0.79, "charge": -0.9, "hydrogen_bonds_accepted": 1, "angle_from_the_leaving_atom": 102}, {"atoms": "Si2–N3", "group": "NH(Si)", "length_ang": 1.69, "bond_order": 0.85, "charge": -1.18, "hydrogen_bonds_accepted": 0, "angle_from_the_leaving_atom": 102}, {"atoms": "Si2–O5", "group": "O(Si)", "length_ang": 1.616, "bond_order": 0.74, "charge": -1.0, "hydrogen_bonds_accepted": 0, "angle_from_the_leaving_atom": 97}, {"atoms": "Si2–F9", "group": "FH", "length_ang": 2.583, "bond_order": 0.09, "charge": -0.56, "hydrogen_bonds_accepted": 0, "angle_from_the_leaving_atom": 173}], "other_changing_bonds": [{"atoms": "F9–H32", "length_ang": 1.111, "bond_order": 0.43}, {"atoms": "O12–H32", "length_ang": 1.241, "bond_order": 0.39}], "other_imaginary_modes_counted_as_real_per_cm": ["13i"]}, {"point": "intermediate 1", "what": "an adduct", "molecules": "Si₄H₁₃N₂O₂F + H₃O⁺ + 3 H₂O", "free_energy_at_25_C_kJ_per_mol": {"ωB97M-V": -9.9, "PBE0-D3(BJ)": -5.0, "r²SCAN-D4": -9.8, "ωB97M-V in C-PCM": -10.7}, "energy_without_thermal_terms_by_ωB97M-V_kJ_per_mol": -99.0, "note": "It's the same molecule as intermediate 2, but for its conformer and any protons away from the centre, with a like group named as the one that leaves. So no saddle need be crossed between them.", "centre": "Si2", "centre's_charge": 1.84, "centre's_neighbours": [{"atoms": "Si2–N7", "group": "NH₂(Si), which leaves", "length_ang": 2.005, "bond_order": 0.41, "charge": -0.94, "hydrogen_bonds_accepted": 0}, {"atoms": "Si2–O1", "group": "OH", "length_ang": 1.665, "bond_order": 0.72, "charge": -0.89, "hydrogen_bonds_accepted": 1, "angle_from_the_leaving_atom": 86}, {"atoms": "Si2–N3", "group": "NH(Si)", "length_ang": 1.756, "bond_order": 0.71, "charge": -1.16, "hydrogen_bonds_accepted": 1, "angle_from_the_leaving_atom": 91}, {"atoms": "Si2–O5", "group": "O(Si)", "length_ang": 1.658, "bond_order": 0.68, "charge": -1.01, "hydrogen_bonds_accepted": 0, "angle_from_the_leaving_atom": 86}, {"atoms": "Si2–F9", "group": "F", "length_ang": 1.71, "bond_order": 0.49, "charge": -0.62, "hydrogen_bonds_accepted": 0, "angle_from_the_leaving_atom": 179}]}, {"point": "intermediate 2", "what": "an adduct", "molecules": "Si₄H₁₃N₂O₂F + H₃O⁺ + 3 H₂O", "free_energy_at_25_C_kJ_per_mol": {"ωB97M-V": -10.0, "PBE0-D3(BJ)": -5.3, "r²SCAN-D4": -8.9, "LC-ωPBE-D3(BJ)": -6.9}, "energy_without_thermal_terms_by_ωB97M-V_kJ_per_mol": -97.1, "note": "It's the same molecule as intermediate 1, but for its conformer and any protons away from the centre, with a like group named as the one that leaves. So no saddle need be crossed between them.", "centre": "Si2", "centre's_charge": 1.84, "centre's_neighbours": [{"atoms": "Si2–N7", "group": "NH(Si), which leaves", "length_ang": 1.752, "bond_order": 0.72, "charge": -1.15, "hydrogen_bonds_accepted": 1}, {"atoms": "Si2–O1", "group": "OH", "length_ang": 1.68, "bond_order": 0.69, "charge": -0.87, "hydrogen_bonds_accepted": 1, "angle_from_the_leaving_atom": 120}, {"atoms": "Si2–N3", "group": "NH₂(Si)", "length_ang": 1.977, "bond_order": 0.43, "charge": -0.93, "hydrogen_bonds_accepted": 0, "angle_from_the_leaving_atom": 91}, {"atoms": "Si2–O5", "group": "O(Si)", "length_ang": 1.658, "bond_order": 0.68, "charge": -1.01, "hydrogen_bonds_accepted": 0, "angle_from_the_leaving_atom": 120}, {"atoms": "Si2–F9", "group": "F", "length_ang": 1.716, "bond_order": 0.49, "charge": -0.62, "hydrogen_bonds_accepted": 0, "angle_from_the_leaving_atom": 91}]}, {"point": "saddle 2", "what": "Between the two ends of its descents, H28 moves from O10 to N7.", "unstable_mode_per_cm": "966i", "that_mode_mostly_changes": ["N7–H28", "O10–H28"], "free_energy_at_25_C_kJ_per_mol": {"ωB97M-V": -8.2, "r²SCAN-D4": -10.3, "LC-ωPBE-D3(BJ)": -7.6, "ωB97M-V in C-PCM": -7.0}, "energy_without_thermal_terms_by_ωB97M-V_kJ_per_mol": -85.3, "centre": "Si2", "centre's_charge": 1.86, "centre's_neighbours": [{"atoms": "Si2–N7", "group": "NH(Si), which leaves", "length_ang": 1.798, "bond_order": 0.63, "charge": -1.06, "hydrogen_bonds_accepted": 1}, {"atoms": "Si2–O1", "group": "OH", "length_ang": 1.669, "bond_order": 0.72, "charge": -0.87, "hydrogen_bonds_accepted": 1, "angle_from_the_leaving_atom": 118}, {"atoms": "Si2–N3", "group": "NH₂(Si)", "length_ang": 1.962, "bond_order": 0.45, "charge": -0.94, "hydrogen_bonds_accepted": 0, "angle_from_the_leaving_atom": 90}, {"atoms": "Si2–O5", "group": "O(Si)", "length_ang": 1.649, "bond_order": 0.7, "charge": -1.0, "hydrogen_bonds_accepted": 0, "angle_from_the_leaving_atom": 118}, {"atoms": "Si2–F9", "group": "F", "length_ang": 1.709, "bond_order": 0.5, "charge": -0.61, "hydrogen_bonds_accepted": 0, "angle_from_the_leaving_atom": 91}], "other_changing_bonds": [{"atoms": "N7–H28", "length_ang": 1.306, "bond_order": 0.41}, {"atoms": "O10–H28", "length_ang": 1.218, "bond_order": 0.42}]}, {"point": "intermediate 3", "what": "an adduct", "molecules": "Si₄H₁₄N₂O₂F⁺ + 4 H₂O", "free_energy_at_25_C_kJ_per_mol": {"ωB97M-V": -32.6, "PBE0-D3(BJ)": -24.8, "r²SCAN-D4": -26.8, "LC-ωPBE-D3(BJ)": -29.6, "ωB97M-V in C-PCM": -38.9}, "energy_without_thermal_terms_by_ωB97M-V_kJ_per_mol": -119.1, "centre": "Si2", "centre's_charge": 1.89, "centre's_neighbours": [{"atoms": "Si2–N7", "group": "NH₂(Si), which leaves", "length_ang": 1.935, "bond_order": 0.48, "charge": -0.94, "hydrogen_bonds_accepted": 0}, {"atoms": "Si2–O1", "group": "OH", "length_ang": 1.636, "bond_order": 0.77, "charge": -0.89, "hydrogen_bonds_accepted": 1, "angle_from_the_leaving_atom": 95}, {"atoms": "Si2–N3", "group": "NH₂(Si)", "length_ang": 1.959, "bond_order": 0.45, "charge": -0.93, "hydrogen_bonds_accepted": 0, "angle_from_the_leaving_atom": 175}, {"atoms": "Si2–O5", "group": "O(Si)", "length_ang": 1.637, "bond_order": 0.69, "charge": -1.01, "hydrogen_bonds_accepted": 0, "angle_from_the_leaving_atom": 91}, {"atoms": "Si2–F9", "group": "F", "length_ang": 1.632, "bond_order": 0.59, "charge": -0.59, "hydrogen_bonds_accepted": 0, "angle_from_the_leaving_atom": 88}]}, {"point": "held point 1", "what": "No lower saddle was found for this part, in which Si2–N7 breaks. In its place this is the structure relaxed with Si2–N7 held apart, from which DFT falls to the bonded side when it's let go.", "force_left_on_that_bond_eV_per_ang": 0.11, "free_energy_at_25_C_kJ_per_mol": {"ωB97M-V": -9.7, "PBE0-D3(BJ)": -1.5, "r²SCAN-D4": -5.5, "LC-ωPBE-D3(BJ)": -1.4, "ωB97M-V in C-PCM": -20.4}, "energy_without_thermal_terms_by_ωB97M-V_kJ_per_mol": -67.9, "centre": "Si2", "centre's_charge": 1.98, "centre's_neighbours": [{"atoms": "Si2–N7", "group": "NH₂(Si), which leaves", "length_ang": 3.416, "bond_order": 0, "charge": -1.03, "hydrogen_bonds_accepted": 0}, {"atoms": "Si2–O1", "group": "OH", "length_ang": 1.592, "bond_order": 0.84, "charge": -0.9, "hydrogen_bonds_accepted": 1, "angle_from_the_leaving_atom": 76}, {"atoms": "Si2–N3", "group": "NH₂(Si)", "length_ang": 1.808, "bond_order": 0.58, "charge": -0.98, "hydrogen_bonds_accepted": 0, "angle_from_the_leaving_atom": 176}, {"atoms": "Si2–O5", "group": "O(Si)", "length_ang": 1.591, "bond_order": 0.79, "charge": -1.0, "hydrogen_bonds_accepted": 0, "angle_from_the_leaving_atom": 76}, {"atoms": "Si2–F9", "group": "F", "length_ang": 1.595, "bond_order": 0.66, "charge": -0.56, "hydrogen_bonds_accepted": 0, "angle_from_the_leaving_atom": 74}], "other_imaginary_modes_counted_as_real_per_cm": ["56i", "19i"]}, {"point": "the products' complex", "molecules": "Si₃H₁₀NO₃F + SiH₆N⁺ + 3 H₂O", "free_energy_at_25_C_kJ_per_mol": {"ωB97M-V": -72.1, "PBE0-D3(BJ)": -61.4, "r²SCAN-D4": -69.0, "LC-ωPBE-D3(BJ)": -64.8, "ωB97M-V in C-PCM": -80.5}, "energy_without_thermal_terms_by_ωB97M-V_kJ_per_mol": -163.3, "centre": "Si2", "centre's_charge": 1.89, "centre's_neighbours": [{"atoms": "Si2–N7", "group": "NH₃(Si), which leaves", "length_ang": 3.756, "bond_order": 0, "charge": -0.79, "hydrogen_bonds_accepted": 0}, {"atoms": "Si2–O1", "group": "OH", "length_ang": 1.654, "bond_order": 0.73, "charge": -0.89, "hydrogen_bonds_accepted": 1}, {"atoms": "Si2–N3", "group": "NH₂(Si)", "length_ang": 2.001, "bond_order": 0.41, "charge": -0.93, "hydrogen_bonds_accepted": 0}, {"atoms": "Si2–O5", "group": "O(Si)", "length_ang": 1.65, "bond_order": 0.69, "charge": -1.02, "hydrogen_bonds_accepted": 0}, {"atoms": "Si2–F9", "group": "F", "length_ang": 1.702, "bond_order": 0.51, "charge": -0.62, "hydrogen_bonds_accepted": 0}, {"atoms": "Si2–O12", "group": "OH", "length_ang": 1.678, "bond_order": 0.68, "charge": -0.87, "hydrogen_bonds_accepted": 1}]}], "barrier": {"at_25_C_kJ_per_mol": {"ωB97M-V": 26.6, "PBE0-D3(BJ)": 34.0, "r²SCAN-D4": 29.4, "LC-ωPBE-D3(BJ)": 32.6, "ωB97M-V in C-PCM": 21.1}, "range_over_the_methods_kJ_per_mol": 12.9, "that_range_as_percent_of_ωB97M-V's_barrier": 48, "by_ωB97M-V_it_runs": "from the separate reactants to saddle 1", "its_parts_by_ωB97M-V_kJ_per_mol": {"energy_in_a_vacuum": -101.8, "the_continuum": 55.1, "zero_point_energy": 15.7, "thermal_enthalpy": -0.8, "minus_T_times_entropy": 58.4}, "the_same_rise_by_the_structures'_B3LYP-D4_kJ_per_mol": 33.1}, "rates": [{"celsius": 25, "barrier_by_ωB97M-V_kJ_per_mol": 26.6, "log10_of_the_rate_per_second_with_1_mol_per_L_of_etchant_with_its_parts_together": {"ωB97M-V": 8.1, "PBE0-D3(BJ)": 6.8, "r²SCAN-D4": 7.6, "LC-ωPBE-D3(BJ)": 7.1, "ωB97M-V in C-PCM": 9.1}}, {"celsius": 80, "barrier_by_ωB97M-V_kJ_per_mol": 37.5, "log10_of_the_rate_per_second_with_1_mol_per_L_of_etchant_with_its_parts_together": {"ωB97M-V": 7.3, "r²SCAN-D4": 6.9, "LC-ωPBE-D3(BJ)": 6.4, "ωB97M-V in C-PCM": 8.1}}], "another_path": {"mechanism": "associative: the centre takes a new group, and the bond breaks afterwards", "points": ["the reactants' complex", {"point": "saddle 3", "what": "Between the two ends of its descents, Si2–F9 forms, H30 moves from F9 to O11 and H31 moves from O11 to O12.", "unstable_mode_per_cm": "184i", "that_mode_mostly_changes": ["Si2–F9", "F9–H30", "O11–H30"], "free_energy_at_25_C_kJ_per_mol": {"ωB97M-V": 28.8, "PBE0-D3(BJ)": 37.3, "r²SCAN-D4": 32.1, "LC-ωPBE-D3(BJ)": 34.7, "ωB97M-V in C-PCM": 24.3}, "energy_without_thermal_terms_by_ωB97M-V_kJ_per_mol": -41.4, "centre": "Si2", "centre's_charge": 1.84, "centre's_neighbours": [{"atoms": "Si2–N7", "group": "NH(Si), which leaves", "length_ang": 1.694, "bond_order": 0.84, "charge": -1.18, "hydrogen_bonds_accepted": 0}, {"atoms": "Si2–O1", "group": "OH", "length_ang": 1.633, "bond_order": 0.75, "charge": -0.89, "hydrogen_bonds_accepted": 1, "angle_from_the_leaving_atom": 119}, {"atoms": "Si2–N3", "group": "NH₂(Si)", "length_ang": 1.867, "bond_order": 0.52, "charge": -0.95, "hydrogen_bonds_accepted": 0, "angle_from_the_leaving_atom": 100}, {"atoms": "Si2–O5", "group": "O(Si)", "length_ang": 1.62, "bond_order": 0.74, "charge": -1.0, "hydrogen_bonds_accepted": 0, "angle_from_the_leaving_atom": 123}, {"atoms": "Si2–F9", "group": "F", "length_ang": 2.346, "bond_order": 0.15, "charge": -0.56, "hydrogen_bonds_accepted": 1, "angle_from_the_leaving_atom": 79}], "other_changing_bonds": [{"atoms": "F9–H30", "length_ang": 1.176, "bond_order": 0.37}, {"atoms": "O11–H30", "length_ang": 1.172, "bond_order": 0.45}]}, "intermediate 2", "saddle 2", "intermediate 3", "held point 1", "the products' complex"], "barrier_at_25_C_kJ_per_mol": {"ωB97M-V": 28.8, "PBE0-D3(BJ)": 37.3, "r²SCAN-D4": 32.1, "LC-ωPBE-D3(BJ)": 34.7, "ωB97M-V in C-PCM": 24.3}}, "other_minima": [{"point": "intermediate 4", "what": "an adduct", "molecules": "Si₄H₁₆N₂O₃F⁺ + 3 H₂O", "free_energy_at_25_C_kJ_per_mol": {"ωB97M-V": -33.3, "PBE0-D3(BJ)": -19.1, "r²SCAN-D4": -27.0, "LC-ωPBE-D3(BJ)": -30.5, "ωB97M-V in C-PCM": -37.4}, "energy_without_thermal_terms_by_ωB97M-V_kJ_per_mol": -128.5, "centre": "Si2", "centre's_charge": 1.82, "centre's_neighbours": [{"atoms": "Si2–N7", "group": "NH₂(Si), which leaves", "length_ang": 1.957, "bond_order": 0.45, "charge": -0.92, "hydrogen_bonds_accepted": 0}, {"atoms": "Si2–O1", "group": "OH", "length_ang": 1.719, "bond_order": 0.6, "charge": -0.89, "hydrogen_bonds_accepted": 1, "angle_from_the_leaving_atom": 92}, {"atoms": "Si2–N3", "group": "NH₂(Si)", "length_ang": 1.958, "bond_order": 0.45, "charge": -0.91, "hydrogen_bonds_accepted": 0, "angle_from_the_leaving_atom": 173}, {"atoms": "Si2–O5", "group": "O(Si)", "length_ang": 1.7, "bond_order": 0.62, "charge": -1.03, "hydrogen_bonds_accepted": 0, "angle_from_the_leaving_atom": 92}, {"atoms": "Si2–F9", "group": "F", "length_ang": 1.716, "bond_order": 0.48, "charge": -0.59, "hydrogen_bonds_accepted": 1, "angle_from_the_leaving_atom": 88}, {"atoms": "Si2–O12", "group": "OH₂", "length_ang": 1.844, "bond_order": 0.45, "charge": -0.71, "hydrogen_bonds_accepted": 0, "angle_from_the_leaving_atom": 87}]}], "ways_into_side_wells": [{"from": "intermediate 3", "to": "intermediate 4", "point": "saddle 4", "what": "Between the two ends of its descents, Si2–O12 forms.", "unstable_mode_per_cm": "72i", "that_mode_mostly_changes": ["Si2–O12"], "free_energy_at_25_C_kJ_per_mol": {"ωB97M-V": -7.8, "PBE0-D3(BJ)": 8.6, "r²SCAN-D4": 3.0, "LC-ωPBE-D3(BJ)": -0.6}, "energy_without_thermal_terms_by_ωB97M-V_kJ_per_mol": -91.5, "centre": "Si2", "centre's_charge": 1.86, "centre's_neighbours": [{"atoms": "Si2–N7", "group": "NH₂(Si), which leaves", "length_ang": 1.928, "bond_order": 0.49, "charge": -0.93, "hydrogen_bonds_accepted": 0}, {"atoms": "Si2–O1", "group": "OH", "length_ang": 1.656, "bond_order": 0.73, "charge": -0.9, "hydrogen_bonds_accepted": 1, "angle_from_the_leaving_atom": 93}, {"atoms": "Si2–N3", "group": "NH₂(Si)", "length_ang": 1.94, "bond_order": 0.47, "charge": -0.92, "hydrogen_bonds_accepted": 0, "angle_from_the_leaving_atom": 166}, {"atoms": "Si2–O5", "group": "O(Si)", "length_ang": 1.639, "bond_order": 0.68, "charge": -1.01, "hydrogen_bonds_accepted": 0, "angle_from_the_leaving_atom": 97}, {"atoms": "Si2–F9", "group": "F", "length_ang": 1.659, "bond_order": 0.56, "charge": -0.59, "hydrogen_bonds_accepted": 0, "angle_from_the_leaving_atom": 87}, {"atoms": "Si2–O12", "group": "OH₂", "length_ang": 2.809, "bond_order": 0.08, "charge": -0.79, "hydrogen_bonds_accepted": 0, "angle_from_the_leaving_atom": 79}]}], "net_reaction": {"about": "That bond's reaction with the neutral reagent, between separate molecules in the continuum with no explicit water, each at 1 mol/L but for water, which is pure. Against eight measured equilibria, ωB97M-V's net reactions are 28 kJ/mol (109%) too favourable for the four in which HF replaces a borate's OH, and 6 (47%) off on average for the rest. Against the NBS tables (Wagman et al., J. Phys. Chem. Ref. Data 11, Suppl. 2, 1982), ωB97M-V in SMD hydrates a lone HF 14 kJ/mol (43%) too weakly, and a water 4 kJ/mol (16%) too strongly, which by itself makes the side with HF too high.", "smiles": "F + O[Si](N[SiH3])(N[SiH3])O[SiH3] >> N[SiH3] + O[Si](F)(N[SiH3])O[SiH3]", "free_energy_at_25_C_kJ_per_mol": {"ωB97M-V": -69.6, "PBE0-D3(BJ)": -64.3, "r²SCAN-D4": -74.9, "LC-ωPBE-D3(BJ)": -61.7, "CCSD(T)": -70.7, "ωB97M-V in C-PCM": -71.9}, "energy_without_thermal_terms_by_ωB97M-V_kJ_per_mol": -60.5}, "other_saddles_or_held_points": {"about": "These are the structures' own B3LYP-D4 energies, with no thermal terms, above the reactants' complex. None is on the paths above.", "list": [{"between": ["intermediate 4", "an adduct"], "is_a_saddle": true, "energy_kJ_per_mol": -18.7, "changing_bonds_ang": ["O–H 1.23", "O–H 1.18"]}, {"between": ["intermediate 3", "intermediate 1"], "is_a_saddle": true, "energy_kJ_per_mol": -0.1, "changing_bonds_ang": ["N–H 1.32", "O–H 1.20"]}, {"between": ["intermediate 2", "an adduct"], "is_a_saddle": true, "energy_kJ_per_mol": 1.2, "changing_bonds_ang": ["O–H 1.20", "O–H 1.21"]}, {"between": ["the products' complex", "intermediate 1"], "is_a_saddle": true, "energy_kJ_per_mol": 3.3, "changing_bonds_ang": ["Si–N 2.53"]}, {"between": ["the products' complex", "an adduct"], "is_a_saddle": true, "energy_kJ_per_mol": 4.8, "changing_bonds_ang": ["Si–N 3.10"]}, {"between": ["the products' complex", "intermediate 4"], "is_a_saddle": true, "energy_kJ_per_mol": 8.9, "changing_bonds_ang": ["Si–N 2.82", "O–H 1.50", "O–H 1.03"]}]}, "starts_in_the_search": 8981, "series": ["Si(OH)–NHSiH₃, with NHSiH₃ or OSiH₃ on the centre, in which what changes is the number of OSiH₃ groups on the centre", "Si(NHSiH₃)(OSiH₃)(OH)–NHSiH₃ with each etchant"], "structures_ang": {"the separate cluster": ["O -0.468 2.653 0.608", "Si -0.145 1.068 0.306", "N -0.271 0.276 1.810", "Si 0.622 -1.123 2.308", "N 1.383 0.756 -0.390", "Si 1.707 -0.051 -1.890", "O -1.207 0.523 -0.821", "Si -2.342 -0.632 -1.118", "H -0.572 3.248 -0.150", "H -0.959 0.631 2.475", "H 2.027 -0.804 2.679", "H -0.058 -1.699 3.493", "H 0.669 -2.133 1.222", "H 2.202 1.099 0.114", "H 1.002 -1.356 -1.957", "H 1.283 0.743 -3.073", "H 3.171 -0.278 -1.972", "H -2.071 -1.840 -0.302", "H -2.285 -0.975 -2.557", "H -3.688 -0.106 -0.785"], "the reactants' complex": ["O -0.610 -0.221 1.941", "Si -1.368 0.395 0.663", "N -1.923 1.961 0.966", "Si -1.251 3.225 1.959", "O -2.543 -0.499 0.024", "Si -3.267 -1.888 -0.494", "N -0.117 0.458 -0.677", "Si -0.482 1.487 -2.141", "F 0.968 -2.183 1.592", "O 3.007 -1.082 0.901", "O 3.042 -1.839 -1.564", "O 2.278 1.433 0.579", "O 0.419 -2.326 -1.006", "H 0.006 -1.014 1.848", "H 0.542 -2.484 -0.038", "H -1.292 4.511 1.223", "H 0.150 2.859 2.267", "H -2.002 3.389 3.230", "H -2.891 -2.128 -1.906", "H -4.731 -1.708 -0.381", "H -2.823 -3.022 0.349", "H 0.784 0.797 -0.264", "H 0.414 1.012 -3.213", "H -1.904 1.274 -2.466", "H -0.196 2.877 -1.745", "H 2.099 -2.135 -1.550", "H 3.129 -1.391 -0.068", "H -2.815 2.189 0.519", "H 2.790 -0.102 0.845", "H 0.075 -0.531 -0.966", "H 3.565 -2.632 -1.760", "H 2.889 1.981 0.060", "H 2.064 1.955 1.370", "H -0.136 -3.045 -1.342", "H 2.128 -1.573 1.246"], "saddle 1": ["O -0.072 1.039 0.418", "Si -0.604 -0.369 1.014", "N 0.548 -1.517 1.474", "Si 1.829 -2.347 0.628", "O -1.994 -0.803 0.313", "Si -2.720 -1.360 -1.065", "N -1.335 0.146 2.650", "Si -2.938 1.050 2.550", "F 0.181 -1.310 -1.260", "O -0.724 2.254 -1.953", "O 2.443 1.714 0.450", "O 0.858 0.296 -2.838", "O 3.378 0.899 -2.025", "H 0.910 1.274 0.458", "H 0.525 -1.760 2.467", "H 2.679 -2.903 1.715", "H 2.668 -1.438 -0.183", "H 1.373 -3.491 -0.195", "H -2.321 -2.757 -1.341", "H -4.176 -1.316 -0.792", "H -2.416 -0.482 -2.215", "H -1.471 -0.682 3.251", "H -2.834 1.960 1.398", "H -3.978 0.020 2.394", "H -3.057 1.778 3.827", "H 0.283 1.089 -2.630", "H -0.652 1.878 -1.045", "H -1.645 2.108 -2.218", "H -0.647 0.718 3.162", "H 2.941 1.252 1.142", "H 2.846 1.419 -0.400", "H 0.515 -0.559 -2.007", "H 1.788 0.558 -2.613", "H 3.927 0.099 -1.994", "H 3.893 1.543 -2.538"], "intermediate 1": ["O -0.381 1.431 -0.317", "Si -0.715 -0.195 -0.192", "N 0.365 -1.237 0.720", "Si 1.162 -2.619 -0.016", "O -2.162 -0.771 -0.759", "Si -2.737 -1.475 -2.134", "N -1.720 0.270 1.479", "Si -3.034 -0.877 1.959", "F 0.112 -0.584 -1.637", "O 1.484 2.205 -2.195", "O 0.937 2.537 1.822", "O 2.422 0.495 1.392", "O 3.515 0.947 -0.843", "H 0.359 2.323 1.048", "H 0.104 -1.432 1.688", "H 2.343 -2.196 -0.801", "H 0.257 -3.410 -0.883", "H 1.616 -3.478 1.106", "H -2.045 -2.757 -2.405", "H -4.180 -1.733 -1.914", "H -2.572 -0.570 -3.297", "H -1.069 0.439 2.257", "H -4.238 -0.557 1.175", "H -2.548 -2.252 1.737", "H -3.288 -0.658 3.401", "H 1.346 1.882 -3.101", "H 0.224 1.683 -1.053", "H 1.574 3.167 -2.281", "H -2.135 1.193 1.301", "H 1.336 3.398 1.625", "H 1.918 1.358 1.640", "H 1.695 -0.178 1.167", "H 2.915 0.691 0.494", "H 2.845 1.437 -1.381", "H 4.295 1.522 -0.801"], "intermediate 2": ["O 0.095 -1.854 -1.268", "Si -0.861 -0.629 -0.629", "N 0.713 0.538 -0.890", "Si 0.956 1.137 -2.575", "O -1.675 0.383 -1.660", "Si -3.157 0.428 -2.380", "N -0.851 -0.316 1.094", "Si -2.129 -0.843 2.174", "F -2.195 -1.696 -0.467", "O 1.596 -1.212 2.000", "O 2.494 -2.424 -0.057", "O 2.680 1.076 2.152", "O 0.839 2.770 1.028", "H -0.376 -2.692 -1.389", "H 0.649 1.366 -0.269", "H 2.398 1.447 -2.713", "H 0.157 2.366 -2.737", "H 0.573 0.086 -3.534", "H -3.371 -0.772 -3.225", "H -3.185 1.638 -3.233", "H -4.235 0.516 -1.366", "H -0.483 0.600 1.363", "H -1.825 -0.236 3.495", "H -2.118 -2.316 2.311", "H -3.481 -0.396 1.759", "H 1.553 0.046 -0.563", "H 0.079 3.029 1.573", "H 0.653 -0.995 1.698", "H 2.070 -0.290 2.085", "H 2.030 -1.734 1.221", "H 1.677 -2.327 -0.606", "H 2.029 1.739 1.812", "H 2.883 1.345 3.061", "H 1.194 3.602 0.677", "H 2.623 -3.379 0.058"], "saddle 2": ["O 0.124 -1.895 -1.297", "Si -0.810 -0.659 -0.673", "N 0.769 0.482 -0.911", "Si 1.040 1.076 -2.598", "O -1.633 0.423 -1.607", "Si -3.156 0.589 -2.226", "N -0.753 -0.380 1.102", "Si -2.050 -1.015 2.161", "F -2.160 -1.692 -0.505", "O 1.465 -1.142 2.028", "O 2.513 -2.511 0.004", "O 2.643 1.215 2.161", "O 0.752 2.790 0.887", "H -0.351 -2.731 -1.418", "H 0.699 1.319 -0.301", "H 2.494 1.312 -2.737", "H 0.295 2.339 -2.746", "H 0.594 0.046 -3.553", "H -3.482 -0.544 -3.123", "H -3.167 1.852 -2.999", "H -4.155 0.665 -1.133", "H -0.616 0.617 1.306", "H -1.737 -0.488 3.511", "H -1.973 -2.488 2.170", "H -3.381 -0.533 1.743", "H 1.602 -0.014 -0.570", "H -0.051 3.023 1.380", "H 0.385 -0.819 1.567", "H 1.971 -0.276 2.117", "H 1.937 -1.689 1.331", "H 1.718 -2.411 -0.567", "H 1.985 1.842 1.779", "H 2.817 1.537 3.059", "H 1.068 3.625 0.507", "H 2.606 -3.465 0.152"], "intermediate 3": ["O -0.108 -1.090 -1.344", "Si 0.605 0.355 -1.061", "N -0.660 1.175 -2.313", "Si -0.690 2.987 -2.408", "O 0.117 1.383 0.115", "Si -0.826 1.868 1.377", "N 1.974 -0.358 0.107", "Si 3.006 0.842 0.991", "F 1.793 0.863 -2.056", "O -2.051 -1.730 2.177", "O -2.739 -1.209 -0.424", "O 0.743 -3.396 -0.341", "O 0.629 -2.046 2.017", "H -3.251 -1.915 -0.847", "H -0.485 0.772 -3.243", "H 0.696 3.470 -2.277", "H -1.269 3.349 -3.719", "H -1.547 3.451 -1.301", "H -2.253 1.714 1.016", "H -0.518 1.050 2.571", "H -0.517 3.290 1.643", "H 2.570 -1.003 -0.428", "H 2.264 1.228 2.205", "H 4.270 0.158 1.334", "H 3.247 1.994 0.104", "H -1.857 -1.235 -0.857", "H -2.355 -1.528 1.257", "H -1.602 0.838 -2.069", "H -0.344 -1.891 2.152", "H 1.510 -0.958 0.826", "H -2.372 -0.995 2.721", "H 0.717 -3.118 0.606", "H 0.062 -4.080 -0.430", "H 0.992 -2.280 2.884", "H 0.247 -1.956 -0.987"], "held point 1": ["O 0.048 -0.401 0.794", "Si 0.824 -0.648 -0.574", "N 1.206 -2.414 -0.641", "Si -0.158 -3.570 -1.096", "O 0.052 -0.340 -1.930", "Si -0.696 0.610 -3.069", "N 0.332 2.732 -0.496", "Si 0.883 3.018 1.114", "F 2.279 0.005 -0.549", "O 2.223 -3.139 1.792", "O -2.748 2.858 -0.346", "O -2.330 0.486 0.946", "O 1.234 -1.038 3.234", "H 1.846 -3.968 2.127", "H 1.994 -2.569 -1.291", "H -1.347 -3.069 -0.383", "H 0.277 -4.897 -0.626", "H -0.290 -3.490 -2.560", "H -1.923 1.191 -2.488", "H -1.035 -0.283 -4.198", "H 0.233 1.670 -3.511", "H 0.898 3.072 -1.272", "H -0.138 2.487 2.048", "H 1.101 4.454 1.461", "H 2.177 2.325 1.332", "H -3.248 3.521 0.155", "H -2.582 0.617 1.873", "H 1.596 -2.717 0.312", "H 1.910 -2.435 2.417", "H -0.659 2.910 -0.673", "H -3.258 2.722 -1.161", "H -2.487 1.359 0.503", "H -0.901 -0.008 0.850", "H 1.905 -0.378 3.467", "H 0.785 -0.677 2.439"], "the products' complex": ["O 0.983 1.081 -0.154", "Si 0.912 -0.274 0.793", "N 1.346 -1.443 -0.773", "Si 1.190 -3.226 -0.512", "O 2.304 -0.827 1.486", "Si 3.038 -0.725 2.957", "N -1.279 2.676 0.016", "Si -2.312 2.378 1.492", "F 0.466 0.660 2.144", "O 0.695 1.175 -2.818", "O -2.000 1.225 -2.278", "O -0.490 -1.191 0.886", "O -2.330 -1.222 -1.185", "H -0.292 1.176 -2.779", "H 0.755 -1.174 -1.570", "H 2.187 -3.885 -1.384", "H 1.461 -3.535 0.903", "H -0.178 -3.605 -0.912", "H 4.259 -1.561 2.893", "H 3.420 0.675 3.265", "H 2.148 -1.237 4.027", "H -0.339 2.209 0.078", "H -2.499 0.919 1.564", "H -1.578 2.935 2.640", "H -3.577 3.093 1.236", "H 0.929 0.416 -3.373", "H 1.005 1.026 -1.145", "H -2.712 1.429 -2.903", "H -1.670 -1.260 -0.455", "H 2.302 -1.209 -1.066", "H -1.698 2.266 -0.856", "H -1.117 3.675 -0.164", "H -1.048 -0.992 1.653", "H -2.096 -1.958 -1.771", "H -2.184 0.310 -1.933"], "saddle 3": ["O -0.554 0.108 0.804", "Si 0.054 0.094 -0.712", "N -1.506 0.435 -1.678", "Si -2.183 2.122 -1.548", "O 0.787 1.500 -1.045", "Si 2.200 2.340 -0.874", "N 0.508 -1.380 -1.411", "Si 1.742 -2.540 -1.003", "F 2.107 -0.297 0.354", "O -3.323 -1.450 -0.634", "O 2.369 0.234 2.626", "O 0.270 1.723 2.824", "O -1.740 -2.171 1.571", "H -0.959 -0.729 1.153", "H -1.359 0.222 -2.676", "H -1.430 2.964 -2.493", "H -2.025 2.552 -0.149", "H -3.607 2.022 -1.928", "H 3.321 1.624 -1.523", "H 1.985 3.635 -1.561", "H 2.500 2.591 0.552", "H -0.092 -1.692 -2.176", "H 3.118 -2.118 -1.351", "H 1.422 -3.723 -1.849", "H 1.691 -2.980 0.410", "H -2.229 -0.263 -1.360", "H -2.152 -2.208 2.449", "H -2.843 -1.823 0.137", "H -3.490 -2.205 -1.218", "H 2.257 -0.042 1.493", "H 1.594 0.865 2.828", "H -0.281 1.595 3.612", "H -0.172 1.211 2.103", "H -1.171 -2.956 1.521", "H 3.190 0.740 2.750"], "intermediate 4": ["O 1.424 -0.345 1.504", "Si 0.589 -0.093 0.022", "N -0.266 1.537 0.688", "Si 0.347 2.200 2.259", "O 1.855 0.787 -0.695", "Si 2.160 1.583 -2.090", "N 1.241 -1.787 -0.709", "Si 0.388 -2.524 -2.127", "F -0.415 0.051 -1.362", "O -0.123 -1.744 3.216", "O -2.888 1.199 -1.771", "O -0.793 -1.069 0.756", "O -3.262 -0.557 0.278", "H 2.364 -0.123 1.464", "H -3.689 -0.153 1.049", "H -0.056 1.285 3.339", "H -0.329 3.508 2.427", "H 1.802 2.399 2.151", "H 3.495 2.219 -1.976", "H 1.145 2.643 -2.332", "H 2.167 0.660 -3.254", "H 2.233 -1.652 -0.939", "H 1.001 -3.856 -2.331", "H 0.629 -1.666 -3.299", "H -1.039 -2.665 -1.790", "H -2.899 2.140 -1.538", "H 0.102 -2.682 3.315", "H -1.281 1.389 0.762", "H 0.696 -1.310 2.884", "H 1.255 -2.463 0.066", "H -1.944 0.948 -1.762", "H -1.777 -0.866 0.561", "H -0.689 -1.396 1.698", "H -3.262 0.142 -0.425", "H -0.179 2.260 -0.038"], "saddle 4": ["O -0.574 -0.537 -1.113", "Si -0.031 -0.459 0.450", "N 0.191 -2.383 0.357", "Si 1.640 -2.989 -0.558", "O 1.567 -0.095 0.441", "Si 2.947 0.461 1.130", "N -0.693 1.337 0.685", "Si -0.659 2.072 2.341", "F -0.400 -0.700 2.049", "O -2.627 -2.240 -1.800", "O -0.923 1.638 -2.653", "O -2.790 -0.928 0.691", "O 0.758 3.154 -1.074", "H 1.718 3.022 -1.120", "H 0.225 -2.758 1.314", "H 1.405 -4.425 -0.818", "H 2.803 -2.796 0.328", "H 1.750 -2.228 -1.813", "H 3.069 -0.043 2.519", "H 2.937 1.943 1.143", "H 4.090 -0.021 0.321", "H -1.665 1.345 0.347", "H -1.765 1.497 3.125", "H -0.847 3.527 2.152", "H 0.665 1.797 2.929", "H -0.283 2.272 -2.257", "H -1.845 -1.643 -1.744", "H -0.666 -2.785 -0.044", "H -3.160 -1.895 -2.531", "H -0.181 1.968 0.036", "H -0.591 1.463 -3.547", "H -3.011 -1.505 1.437", "H -2.968 -1.464 -0.110", "H 0.637 4.110 -0.963", "H -0.723 0.288 -1.647"]}, "run_times": ["search by a learned potential (OrbMol-v2) plus a model of solvation (35 atoms): 993 s on 32 vCPUs (AMD EPYC).", "convergence of saddles, with the descents to their ends, by B3LYP-D4 in C-PCM water, in PySCF, 12 runs (35 atoms): 366 to 1,366 s each on 16 vCPUs (AMD EPYC, Intel Xeon).", "relaxation of the lowest candidates by B3LYP-D4 in C-PCM water, in PySCF, 7 runs (35 atoms): 536 to 901 s each on 16 vCPUs (AMD EPYC, Intel Xeon).", "vibrations by B3LYP-D4 in C-PCM water, in PySCF, 11 runs (35 atoms): 861 to 1,702 s each on 32 vCPUs (AMD EPYC, Intel Xeon).", "def2-TZVPD single points in PySCF, in four functionals in SMD water, and in ωB97M-V also in C-PCM and a vacuum, 19 runs (35 atoms): 752 to 1,272 s each on 8 vCPUs (AMD EPYC, Intel Xeon).", "search by a learned potential (OrbMol-v2) plus a model of solvation, 5 runs (15 to 35 atoms): 118 to 1,342 s each on 16 vCPUs (AMD EPYC, Intel Xeon).", "relaxed scan of a bond by B3LYP-D4 in C-PCM water, in PySCF (35 atoms): 436 s on 16 vCPUs (AMD EPYC).", "relaxation of the lowest candidates by B3LYP-D4 in C-PCM water, in PySCF (20 atoms): 255 s on 8 vCPUs (Intel Xeon).", "vibrations by B3LYP-D4 in C-PCM water, in PySCF, 2 runs (15 to 20 atoms): 201 to 257 s each on 16 vCPUs (AMD EPYC).", "relaxation of the lowest candidates by B3LYP-D4 in C-PCM water, in PySCF, 8 runs (2 to 15 atoms): 12 to 194 s each on 4 vCPUs (AMD EPYC, Intel Xeon).", "vibrations by B3LYP-D4 in C-PCM water, in PySCF, 3 runs (2 to 15 atoms): 7 to 311 s each on 4 vCPUs (AMD EPYC).", "search by a learned potential (OrbMol-v2) plus a model of solvation, 2 runs (2 to 7 atoms): 11 to 22 s each on 4 vCPUs (AMD EPYC).", "def2-TZVPD single points in PySCF, in four functionals in SMD water, and in ωB97M-V also in C-PCM and a vacuum, 5 runs (2 to 20 atoms): 11 to 310 s each on 4 vCPUs (AMD EPYC)."]}